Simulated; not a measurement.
{"formula": "C11H10N2O2S2", "space_group": "P-1", "property": "effective masses", "method": {"name": "r²SCAN+rVV10 without spin–orbit coupling or phonons, as the bare bands' conductivity masses, averaged over each edge's carriers at 300 K", "program": "The DFT code and BoltzTraP2 26.3.1"}, "notes": ["A carrier's mass is the harmonic mean over directions.", "The distance to the next band is the least at one k-point, among the states within 0.1 eV of the edge.", "Values are capped at 50 mₑ. A heavier mass is only rough, and the interpolation's noise can make it far too light.", "Coordinates of k are in the reciprocal axes of the conventional cell.", "The remaining notes are on the crystal's structure and ground state.", "In a crystal of molecules, the gap in r²SCAN+rVV10 was typically 35 to 45% narrower than by G₀W₀ in our tests."], "structure": {"cell": {"a": 7.915, "b": 7.934, "c": 8.954, "alpha": 81.49, "beta": 76.74, "gamma": 82.61}, "sites": [["C", "2i", 0.0324, 0.4123, 0.293], ["C", "2i", 0.0447, 0.113, 0.1621], ["C", "2i", 0.058, 0.869, 0.6908], ["C", "2i", 0.0643, 0.7173, 0.626], ["C", "2i", 0.1372, 0.1506, 0.6649], ["C", "2i", 0.1348, 0.3981, 0.1437], ["C", "2i", 0.1381, 0.2461, 0.0809], ["C", "2i", 0.2333, 0.5439, 0.0647], ["C", "2i", 0.3288, 0.5529, 0.9022], ["C", "2i", 0.4134, 0.6972, 0.8256], ["C", "2i", 0.4483, 1, 0.2689], ["H", "2i", 0.0005, 0.2008, 0.6955], ["H", "2i", 0.0302, 0.5283, 0.3438], ["H", "2i", 0.0557, -0.0045, 0.1113], ["H", "2i", 0.1457, 0.7053, 0.512], ["H", "2i", 0.1937, 0.135, 0.7669], ["H", "2i", 0.2091, 0.2371, 0.5741], ["H", "2i", 0.2173, 0.2309, 0.9676], ["H", "2i", 0.3205, 0.0689, 0.3057], ["H", "2i", 0.4319, 0.8789, 0.2326], ["H", "2i", 0.4821, 0.0247, 0.6369], ["O", "2i", 0.1539, 0.9909, 0.604], ["O", "2i", 0.2373, 0.6673, 0.1332], ["N", "2i", 0.3442, 0.4285, 0.8092], ["N", "2i", 0.4295, 0.4609, 0.6709], ["S", "2i", 0.4254, 0.8817, 0.8987], ["S", "2i", 0.4974, 0.3405, 0.359]], "relaxed_in": "r²SCAN+rVV10", "starting_structure": "a measured one from the Crystallography Open Database"}, "values": {"electron_mass_mₑ": 4.1, "electron_masses_by_direction_mₑ": {"at 10° from [11−1]": 2.0, "at 12° from [1−10]": 7.9, "at 17° from [011]": 9.3}, "electron_density_of_states_mass_mₑ": 3.9, "effective_density_of_conduction_states_at_300_K_per_cm3": 1.9e+20, "conduction_bottom_at": "Γ", "distance_to_the_next_conduction_band_eV": 0.32, "hole_mass_mₑ": 8.1, "hole_masses_by_direction_mₑ": {"at 16° from a": 3.6, "at 11° from [01−1]": 13, "at 19° from [011]": "over 50"}, "hole_density_of_states_mass_mₑ": 9.1, "effective_density_of_valence_states_at_300_K_per_cm3": 6.9e+20, "valence_top_at": "zone-boundary point k = (0.5, 0.5, 0.5)", "distance_to_the_next_valence_band_eV": 0.03}, "ground_state": {"method": "r²SCAN+rVV10", "program": "dft", "energy_above_hull_meV_per_atom": 284, "magnetic_order": "none"}, "notes_on_the_results": {"notes": ["Holes, whose edge lies at the zone-boundary point k = (0.5, 0.5, 0.5): 3.62 mₑ at 16° from a, 12.8 at 11° from [01−1] and 59 at 19° from [011], with a harmonic mean of 8.08. Their density-of-states mass, with all bands and valleys, is 9.12 mₑ. At the edge's own wavevector, the next band lies 0.23 eV lower. Among the states within 0.1 eV of the edge, that vertical distance falls to about 0.03 eV.", "The remaining notes are on the crystal's structure and ground state.", "Its volume ends 7% smaller than in the measured structure from which it began. The calculation leaves out thermal and zero-point expansion."], "on_the_method": {"known_error": "We have no test on crystals of molecules or on bands as narrow as its electrons' and holes', whose masses depend strongly on the functional, and whose real carriers often hop as small polarons."}}, "run_times": {"this_property": ["r²SCAN+rVV10 single point with band energies, 6 runs (54 atoms, 3×3×3 k-mesh): from 11 s (bands at 1 k-point) to 88 s (bands at 320 k-points) on 16 vCPUs, summing to 3.6 min.", "BoltzTraP2, band interpolation and Boltzmann transport (54 atoms, 6 bands, 407 irreducible k-points): 6 s on 4 vCPUs (AMD EPYC).", "Together these used 58 vCPU-minutes."]}}